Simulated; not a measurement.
{"formula": "Sc4SbSe2S", "space_group": "P2/m", "property": "Bader charges", "method": {"name": "r²SCAN, with Bader's analysis of the density", "program": "our DFT code", "known_error": "In our tests on over 100 crystals, our DFT code's and VASP's mean charges of an element differed by 0.01 e in the median, and by about 0.3 e at most, in perchlorates, where our DFT code's match a calculation with all the electrons."}, "notes": ["Sites are numbered by element in the order of the structure's list, and are given only where an element's atoms differ by 0.05 e or more.", "A Bader charge is not an oxidation state: in a salt it's usually smaller, and in an alloy it also counts how the atoms share the space.", "Our own script averages the atoms' charges, and gives any maximum of the density on a bond between two like atoms of a non-metal or metalloid to those atoms.", "Electrons between the atoms, as in an electride, count as an atom's unless the density has a maximum there.", "The values leave out spin–orbit coupling."], "values": {"mean_charges_e": {"Sc": 1.59, "Sb": -1.65, "Se": -1.51, "S": -1.69}, "charges_of_unlike_sites_e": {"Se1": -1.43, "Se2": -1.59}, "mean_basin_volumes_Å3": {"Sc": 11.6, "Sb": 34.9, "Se": 30.1, "S": 26.6}}, "structure": {"cell": {"a": 6.759, "b": 3.879, "c": 6.789, "beta": 109.29}, "sites": [["Sc", "2m", 0.2365, 0, 0.7254], ["Sc", "2n", 0.2504, 0.5, 0.2725], ["Sb", "1a", 0, 0, 0], ["Se", "1e", 0.5, 0.5, 0], ["Se", "1g", 0.5, 0, 0.5], ["S", "1f", 0, 0.5, 0.5]], "relaxed_in": "r²SCAN", "starting_structure": "a calculated one from the Alexandria database"}, "ground_state": {"method": "r²SCAN", "program": "our DFT code", "energy_above_hull_meV_per_atom": 82, "magnetic_order": "none"}, "run_times": {"this_property": ["Our DFT code, r²SCAN single point with Bader charges (8 atoms, 540 k-points): 7 s on 16 vCPUs (AMD EPYC)."]}}